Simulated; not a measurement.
{"formula": "Y3GeO7", "space_group": "C222_1", "property": "electronic permittivity and Born charges", "method": {"name": "HSE06 perturbation theory, with the ions held, on the structure from r²SCAN, in its magnetic order", "program": "dft", "known_error": "In our tests of HSE06 on 15 magnetic insulators, beside four in which it gave no value or didn't finish, the electronic permittivity was typically 6% from the measured one, and no crystal's mean error was much over 10%, except in two compounds of Eu, whose values were 20 and 51% too high."}, "notes": ["The indices and the reflectance, at normal incidence, hold well below the gap and above the vibrations, and the polarisability is by Clausius and Mossotti's relation. A single permittivity is a mean over directions, and the single index and the reflectance follow from the mean electronic permittivity. The principal indices are listed lowest first, and the birefringence is their spread.", "Tensors have x along a and y in the plane of a and b, and a Born tensor is that of the atom at its site's listed position, with a row for each direction of the field. An element's sites are numbered in the structure's order.", "The structure's stability wasn't tested in HSE06.", "The remaining notes are on the crystal's structure and ground state.", "Where the moments lie on non-metals, the gap in r²SCAN can be far narrower than a hybrid functional's.", "r²SCAN can choose the wrong magnetic order, or give one to a crystal that really has none."], "caution": "Some of these results are doubtful; see the notes after them.", "structure": {"cell": {"a": 7.468, "b": 10.108, "c": 7.345}, "sites": [["Y", "4a", 0.0271, 0, 0], ["Y", "8c", 0.2289, 0.272, 0.7549], ["Ge", "4a", 0.4863, 0, 0], ["O", "4b", 0, 0.134, 0.25], ["O", "4b", 0, 0.5609, 0.25], ["O", "4b", 0, 0.8625, 0.25], ["O", "8c", 0.189, 0.3874, 0.0317], ["O", "8c", 0.1964, 0.3749, 0.4744]], "relaxed_in": "r²SCAN", "starting_structure": "a calculated one from the Alexandria database"}, "values": {"electronic_permittivity": 4.59, "refractive_index": 2.14, "principal_refractive_indices": [1.959, 1.959, 2.467], "birefringence": 0.507, "reflectance_below_the_gap": 0.132, "electronic_polarisability_Å3_per_formula_unit": 18.0, "electronic_permittivity_tensor": [[3.84, 0, 0], [0, 6.08, 0], [0, 0, 3.84]], "born_charges_e": [{"site": "Y1", "mean": 3.54, "tensor": [[3.49, 0, 0], [0, 2.93, 0.31], [0, 0.04, 4.2]]}, {"site": "Y2", "mean": 4.15, "tensor": [[3.74, 0.24, 0.08], [-0.45, 5.18, 1.82], [0.03, -0.16, 3.53]]}, {"site": "Ge", "mean": 3.2, "tensor": [[4.41, 0, 0], [0, 1.12, 1.14], [0, 0.99, 4.08]]}, {"site": "O1", "mean": -2.63, "tensor": [[-2.85, 0, 0.14], [0, -2.56, 0], [0.22, 0, -2.47]]}, {"site": "O2", "mean": -1.98, "tensor": [[-1.84, 0, -0.12], [0, -1.35, 0], [-0.13, 0, -2.76]]}, {"site": "O3", "mean": -2.64, "tensor": [[-2.57, 0, 0.17], [0, -2.94, 0], [0.07, 0, -2.41]]}, {"site": "O4", "mean": -1.46, "tensor": [[-1.76, 0.25, -0.1], [0.22, -0.97, -0.54], [-0.11, -0.09, -1.65]]}, {"site": "O5", "mean": -2.44, "tensor": [[-2.3, 0.37, 0.14], [1.12, -2.82, 0.1], [0.27, -0.23, -2.2]]}]}, "ground_state": {"method": "r²SCAN", "program": "dft", "energy_above_hull_meV_per_atom": 92, "magnetic_order": "ferromagnetic", "kind_of_order_is_decided_in_this_method": false}, "notes_on_the_results": {"notes": ["Where the gap without exact exchange is narrow or closed, as it is here, HSE06's electronic permittivity can be far off.", "The remaining notes are on the crystal's structure and ground state.", "The magnetic order is undecided, since the lowest states are too close to rank with confidence.", "The gap depends on the order: in r²SCAN and on the same k-points, another state, with opposed spins and no net moment, has a gap that is 0.09 eV wider."]}, "run_times": {"this_property": ["HSE06 single point (22 atoms, 36 k-points, spin-polarised): 87 s on 16 vCPUs (AMD EPYC).", "HSE06 DFPT permittivity and Born charges with their ground state (22 atoms, 36 k-points, 144-point k-mesh for the field's response in a reduced basis, 2×2×2 k-mesh for the exact exchange in that response, spin-polarised): 90 min on 32 vCPUs (Intel Xeon).", "Together these used 49 vCPU-hours."]}}